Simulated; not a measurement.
{"formula": "CaAgScTe3", "space_group": "P2_1/m", "property": "spin–orbit splittings at the band edges", "method": {"name": "r²SCAN with spin–orbit coupling", "program": "our DFT code", "known_error": "In our tests on 11 semiconductors with no atom heavier than tellurium, r²SCAN's split-off energies were typically 5% under the measured ones (in Carrier and Wei, arXiv:cond-mat/0403409), while its gaps are usually too narrow, and its spin splittings have had only one test against measurement (Sakano et al., arXiv:1205.3005)."}, "notes": ["The bands, and so the gap, were made self-consistent with spin–orbit coupling, with no atom moved.", "The crystal has an inversion, which with time reversal keeps every level twofold, so no band's spins are split.", "Coordinates of k are in the reciprocal axes of the conventional cell.", "The remaining notes are on the crystal's structure and ground state.", "r²SCAN+rVV10 puts Cu's and Ag's filled d levels too high, so such a compound's gap is typically 0.6 to 1.1 eV too narrow, and can close.", "With spin–orbit coupling a gap in r²SCAN+rVV10 is usually too narrow, so it needn't be nearer the real one than the gap without."], "caution": "Some of these results are doubtful; see the notes after them.", "values": {"r²SCAN_gap_without_the_coupling_eV": 0.53, "r²SCAN_gap_with_the_coupling_eV": 0.39, "valence_top_at": "Γ", "conduction_bottom_at": "zone-boundary point k = (0, 0, 0.5)", "valence_spin_splitting_meV": 0, "valence_spin_splitting_coefficient_α_eV_Å": 0, "conduction_spin_splitting_meV": 0, "conduction_spin_splitting_coefficient_α_eV_Å": 0}, "structure": {"cell": {"a": 8.201, "b": 4.201, "c": 9.943, "beta": 104.17}, "sites": [["Ag", "2e", 0.0835, 0.25, 0.0858], ["Ca", "2e", 0.2147, 0.25, 0.7736], ["Sc", "2e", 0.6809, 0.25, 0.6704], ["Te", "2e", 0.081, 0.25, 0.3622], ["Te", "2e", 0.576, 0.25, 0.3599], ["Te", "2e", 0.7107, 0.25, 0.9712]], "relaxed_in": "r²SCAN+rVV10", "starting_structure": "a calculated one from the Alexandria database"}, "ground_state": {"method": "r²SCAN+rVV10", "program": "our DFT code", "energy_above_hull_meV_per_atom": 15, "magnetic_order": "none"}, "repeats": [{"of": "a study of the band edges with spin–orbit coupling", "report": ["VASP calculated the crystal again in r²SCAN with spin–orbit coupling, self-consistently and with no atom moved. VASP's levels were taken at the k-points of our DFT code's edges. The bands without the coupling are our DFT code's.", "Band gap with the coupling: 0.39 eV, indirect, from Γ to the zone-boundary point k = (0, 0, 0.5). Here k is in the reciprocal axes of the conventional cell.", "Without the coupling, the valence edge at Γ has three levels within 450 meV. With it, the second pair of levels there lies 245 meV lower than the first, and the third 681 meV lower. The closest fit to one threefold level has a split-off energy of 458 meV. That doesn't count as a value, since levels so far apart may be unrelated, and fit by chance.", "Without the coupling, the conduction edge isn't a threefold level that lies clear of the other bands, so it gets no split-off energy.", "The crystal has an inversion, which with time reversal keeps every level twofold, so no band's spins are split."]}], "notes_on_the_results": {"notes": ["Without the coupling, the valence edge at Γ has three levels within 450 meV. With it, the second pair of levels there lies 246 meV lower than the first, and the third 686 meV lower. The closest fit to one threefold level has a split-off energy of 463 meV. That doesn't count as a value, since levels so far apart may be unrelated, and fit by chance.", "Without the coupling, the conduction edge isn't a threefold level that lies clear of the other bands, so it gets no split-off energy."]}, "run_times": {"this_property": ["Our DFT code, r²SCAN single point, 2 runs (12 atoms): 11 s (30 k-points) and 21 s (120 k-points) on 4 vCPUs (AMD EPYC).", "Our DFT code, r²SCAN single point with band energies (12 atoms, 72 k-points, bands at 120 k-points): 27 s on 16 vCPUs (AMD EPYC).", "Our DFT code, r²SCAN single point with band energies, 3 runs (12 atoms, 72 k-points): from 16 s (bands at 10 k-points) to 20 s (bands at 20 k-points) on 4 vCPUs (AMD EPYC), summing to 53 s.", "Our DFT code, r²SCAN+SOC single point with band energies (12 atoms, 48 k-points, with a search for the band edges over many further k-points): 24 s on 16 vCPUs (AMD EPYC).", "Together these used 19 vCPU-minutes."]}}